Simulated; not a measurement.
{"material": "amorphous Lu₀.₉Al₀.₁O₁.₅ on monolayer MoS₂", "family": "amorphous insulators on monolayer channels", "design": {"channel": "MoS2", "host": "Lu", "guest": "Al", "share": 0.1, "nitrogen": 0}, "what": "one cell of amorphous Lu₀.₉Al₀.₁O₁.₅", "formula": "Al4Lu36O60", "method": "Quenched from the melt with the learned potential PET-MAD, which also gave the vibrations, and relaxed with its cell in r²SCAN (our DFT code). The gap with vibrations is from one snapshot, so its difference from the gap at rest is noisy. A gap is at Γ. It passes over one filled level for every 20 anions, and up to as many empty ones that are spread over fewer than ten atoms. The optical permittivity is from r²SCAN in VASP.", "check_against_measurements": {"summary": "This method failed its check, against 20 barriers for holes by photoemission on MoS₂ and WS₂ of one or more layers. A change of insulator was 1.31 eV off (root mean square), where 0.5 was allowed and predicting no change gives 1.28. The values were 1.0 eV off, and the worst, one each of TiO₂ and ZnO, 2.5 eV. Three changes of channel on silica were 0.95 eV off, against 0.57. Six conduction edges by internal photoemission were from 0.4 eV too low to 1.4 eV too high. These figures are from before hydrogen was tethered to the anions in the melt. The channel's gap, which the barrier for electrons subtracts, is unchecked, as are the density, the permittivity and the bonds.", "properties": {}}, "caveats": ["By our own rule, a cell is partly crystallised if its cations' strongest Bragg peak is over half a perfect crystal's. Glassy ones have 0.15 to 0.4 of it, and some lie between.", "The hybrid's gaps of these glasses can miss those of real films by about 2 eV either way. Silica's is 9.9 eV against a measured 8.9 (Afanas'ev and Stesmans, 2000)."], "quench_ps": 14.7, "partly_crystallised": false, "density_g_cm3": 9.144, "optical_permittivity_zz": 3.717, "gap_ev": {"r2scan": 3.657, "hse06": 4.797, "dielectric_dependent_pbe0": 5.711, "dielectric_dependent_pbe0_with_vibrations": 5.607}, "cations": {"Al": {"anions_around": 4.5, "median_bond_angstrom": 1.8}, "Lu": {"anions_around": 6.444, "median_bond_angstrom": 2.25}}, "largest_force_left_ev_angstrom": 0.018, "structure_from_learned_potential": {"lattice_angstrom": [[10.978, 0.0, 0.0], [0.0, 10.978, 0.0], [0.0, 0.0, 10.978]], "sites_fractional": [["O", 0.5222, 0.2686, 0.6864], ["Lu", 0.6232, 0.4444, 0.7205], ["O", 0.3236, 0.9407, 0.3779], ["O", 0.9711, 0.5288, 0.0618], ["Lu", 0.9067, 0.2833, 0.6944], ["Lu", 0.5083, 0.9234, 0.4776], ["O", 0.0483, 0.4388, 0.7072], ["Lu", 0.0603, 0.3497, 0.1089], ["O", 0.7019, 0.8489, 0.8633], ["O", 0.4559, 0.4991, 0.3595], ["Lu", 0.2998, 0.1359, 0.0623], ["O", 0.3341, 0.4963, 0.8416], ["Lu", 0.0829, 0.0919, 0.5334], ["O", 0.1468, 0.1368, 0.3459], ["O", 0.4951, 0.7748, 0.3341], ["Lu", 0.0809, 0.9935, 0.2246], ["Lu", 0.8173, 0.9725, 0.489], ["Lu", 0.7375, 0.0275, 0.77], ["O", 0.117, 0.169, 0.7319], ["Lu", 0.8613, 0.695, 0.4603], ["O", 0.2161, 0.3607, 0.9958], ["O", 0.6461, 0.0281, 0.583], ["Lu", 0.983, 0.5414, 0.8658], ["Al", 0.3763, 0.4476, 0.5002], ["O", 0.85, 0.8175, 0.6262], ["O", 0.5018, 0.7451, 0.0889], ["O", 0.2589, 0.5583, 0.4663], ["O", 0.4102, 0.7726, 0.5735], ["O", 0.1668, 0.9175, 0.6051], ["Lu", 0.7669, 0.3307, 0.9801], ["Lu", 0.527, 0.8833, 0.9428], ["O", 0.7154, 0.5889, 0.578], ["Lu", 0.298, 0.5584, 0.2597], ["O", 0.3428, 0.0953, 0.5803], ["O", 0.4376, 0.2912, 0.4619], ["O", 0.0059, 0.2808, 0.5116], ["O", 0.8961, 0.4842, 0.4166], ["O", 0.6969, 0.8265, 0.4285], ["O", 0.9226, 0.7243, 0.8512], ["Lu", 0.3765, 0.8567, 0.2042], ["Lu", 0.5323, 0.3665, 0.2216], ["Lu", 0.8466, 0.8406, 0.0047], ["Al", 0.7402, 0.4666, 0.4633], ["O", 0.1176, 0.943, 0.8463], ["O", 0.0487, 0.6798, 0.5331], ["O", 0.6857, 0.3486, 0.3599], ["Lu", 0.6364, 0.0762, 0.1943], ["O", 0.4729, 0.0046, 0.0978], ["Lu", 0.2289, 0.7805, 0.4732], ["Lu", 0.3389, 0.1388, 0.3664], ["O", 0.3788, 0.2378, 0.2035], ["O", 0.8934, 0.7028, 0.2702], ["O", 0.2377, 0.952, 0.107], ["O", 0.8799, 0.3248, 0.1755], ["O", 0.8002, 0.5003, 0.8173], ["O", 0.2225, 0.6258, 0.0567], ["O", 0.5872, 0.4008, 0.9017], ["Lu", 0.5464, 0.6469, 0.4707], ["Lu", 0.0593, 0.6646, 0.1814], ["O", 0.6939, 0.5886, 0.3492], ["O", 0.7304, 0.9204, 0.1449], ["O", 0.3579, 0.8421, 0.8505], ["Al", 0.3879, 0.2428, 0.6101], ["O", 0.549, 0.0331, 0.8254], ["O", 0.7725, 0.1204, 0.3668], ["Lu", 0.8207, 0.5245, 0.201], ["O", 0.2201, 0.737, 0.2796], ["Lu", 0.2802, 0.006, 0.7498], ["Lu", 0.5324, 0.2125, 0.8794], ["O", 0.4182, 0.4896, 0.1059], ["Lu", 0.7511, 0.6986, 0.755], ["O", 0.5312, 0.0805, 0.3607], ["O", 0.6268, 0.2167, 0.0677], ["O", 0.0953, 0.1455, 0.0866], ["Lu", 0.6271, 0.2037, 0.4954], ["O", 0.9942, 0.9537, 0.4043], ["O", 0.2761, 0.3575, 0.6087], ["Lu", 0.083, 0.4747, 0.5141], ["O", 0.9692, 0.308, 0.9103], ["Lu", 0.6688, 0.7609, 0.2323], ["O", 0.6703, 0.4501, 0.1159], ["O", 0.7397, 0.2228, 0.8135], ["O", 0.8965, 0.0864, 0.6362], ["O", 0.866, 0.0185, 0.9228], ["O", 0.5634, 0.6432, 0.8104], ["Lu", 0.881, 0.2761, 0.3605], ["Lu", 0.0371, 0.8052, 0.7032], ["Lu", 0.5779, 0.5776, 0.0016], ["Lu", 0.3741, 0.6608, 0.7432], ["O", 0.3308, 0.1705, 0.8695], ["Al", 0.3003, 0.4965, 0.9958], ["O", 0.472, 0.5214, 0.6066], ["O", 0.1248, 0.4728, 0.2586], ["O", 0.0291, 0.8339, 0.0887], ["O", 0.7499, 0.3471, 0.5805], ["Lu", 0.202, 0.3378, 0.7944], ["Lu", 0.1888, 0.8039, 0.9583], ["O", 0.1635, 0.6858, 0.7956], ["Lu", 0.026, 0.1079, 0.9048], ["O", 0.7428, 0.6701, 0.0718]]}, "structure_after_r2scan": {"lattice_angstrom": [[11.226, 0.009, -0.006], [0.009, 11.053, -0.244], [-0.006, -0.244, 10.787]], "sites_fractional": [["O", 0.5263, 0.2708, 0.6835], ["Lu", 0.6185, 0.4487, 0.7205], ["O", 0.3311, 0.9325, 0.3831], ["O", 0.9738, 0.5325, 0.0723], ["Lu", 0.8927, 0.2923, 0.6948], ["Lu", 0.5121, 0.9257, 0.4844], ["O", 0.0499, 0.4366, 0.7041], ["Lu", 0.0601, 0.3504, 0.1103], ["O", 0.7116, 0.847, 0.865], ["O", 0.451, 0.4959, 0.3611], ["Lu", 0.313, 0.1129, 0.0597], ["O", 0.3476, 0.5021, 0.8417], ["Lu", 0.0758, 0.0973, 0.5296], ["O", 0.158, 0.1332, 0.3488], ["O", 0.4974, 0.772, 0.3365], ["Lu", 0.0787, 0.0059, 0.2166], ["Lu", 0.8158, 0.9776, 0.4869], ["Lu", 0.7442, 0.0227, 0.7743], ["O", 0.1349, 0.1634, 0.7281], ["Lu", 0.8533, 0.6942, 0.4632], ["O", 0.1769, 0.4106, 0.9731], ["O", 0.6518, 0.035, 0.5859], ["Lu", 0.9806, 0.5288, 0.8728], ["Al", 0.3751, 0.4437, 0.5032], ["O", 0.8508, 0.8217, 0.6312], ["O", 0.5073, 0.7419, 0.0896], ["O", 0.2562, 0.5495, 0.474], ["O", 0.4142, 0.7744, 0.578], ["O", 0.1602, 0.9217, 0.5982], ["Lu", 0.7634, 0.3229, 0.9842], ["Lu", 0.5344, 0.8756, 0.9425], ["O", 0.7095, 0.5904, 0.58], ["Lu", 0.2906, 0.5484, 0.2665], ["O", 0.3625, 0.0881, 0.5828], ["O", 0.4375, 0.2871, 0.4591], ["O", 0.9957, 0.2806, 0.5062], ["O", 0.8868, 0.4833, 0.4133], ["O", 0.6995, 0.8293, 0.4301], ["O", 0.9339, 0.7161, 0.8519], ["Lu", 0.373, 0.8393, 0.204], ["Lu", 0.5278, 0.3637, 0.2152], ["Lu", 0.8491, 0.8403, 0.0092], ["Al", 0.734, 0.4678, 0.4603], ["O", 0.1176, 0.9461, 0.8454], ["O", 0.0411, 0.6765, 0.5294], ["O", 0.6765, 0.3471, 0.3572], ["Lu", 0.6307, 0.0733, 0.1937], ["O", 0.4696, 0.9925, 0.1035], ["Lu", 0.2403, 0.7831, 0.4813], ["Lu", 0.3442, 0.1294, 0.3645], ["O", 0.3795, 0.229, 0.199], ["O", 0.8915, 0.7052, 0.2731], ["O", 0.2369, 0.9452, 0.1165], ["O", 0.8798, 0.3235, 0.1694], ["O", 0.8046, 0.4926, 0.8091], ["O", 0.229, 0.6459, 0.0607], ["O", 0.5927, 0.3985, 0.9012], ["Lu", 0.5428, 0.6444, 0.4699], ["Lu", 0.0587, 0.675, 0.1878], ["O", 0.6917, 0.5897, 0.3486], ["O", 0.7243, 0.9183, 0.1439], ["O", 0.3601, 0.8523, 0.8585], ["Al", 0.3934, 0.2398, 0.6099], ["O", 0.5626, 0.0303, 0.8389], ["O", 0.7648, 0.1211, 0.3647], ["Lu", 0.8201, 0.5276, 0.1985], ["O", 0.2216, 0.7281, 0.2908], ["Lu", 0.2754, 0.0098, 0.7452], ["Lu", 0.533, 0.2124, 0.8749], ["O", 0.4071, 0.4845, 0.104], ["Lu", 0.7597, 0.6924, 0.7594], ["O", 0.532, 0.0737, 0.3626], ["O", 0.6201, 0.2162, 0.0708], ["O", 0.1069, 0.1514, 0.0766], ["Lu", 0.6234, 0.2048, 0.496], ["O", 0.9844, 0.9746, 0.3921], ["O", 0.2837, 0.3523, 0.6098], ["Lu", 0.0755, 0.4775, 0.5032], ["O", 0.9588, 0.3056, 0.9048], ["Lu", 0.6661, 0.7621, 0.2323], ["O", 0.6671, 0.4506, 0.1196], ["O", 0.7387, 0.2174, 0.8134], ["O", 0.9009, 0.0912, 0.6442], ["O", 0.8726, 0.0171, 0.9324], ["O", 0.57, 0.6462, 0.8161], ["Lu", 0.8687, 0.2766, 0.3567], ["Lu", 0.038, 0.8021, 0.6992], ["Lu", 0.5754, 0.5734, 0.0039], ["Lu", 0.3784, 0.6638, 0.7451], ["O", 0.3376, 0.173, 0.8739], ["Al", 0.295, 0.5132, 0.9914], ["O", 0.4707, 0.5236, 0.608], ["O", 0.1216, 0.4657, 0.2684], ["O", 0.0294, 0.8359, 0.0921], ["O", 0.7449, 0.351, 0.5778], ["Lu", 0.2001, 0.3418, 0.7852], ["Lu", 0.1885, 0.8085, 0.9538], ["O", 0.1827, 0.6985, 0.7771], ["Lu", 0.0237, 0.1117, 0.8955], ["O", 0.7438, 0.6668, 0.0681]]}, "run_times": ["r²SCAN and HSE06 on the channel in our DFT code, 2 runs (3 to 12 atoms): 8 to 30 s each on 16 vCPUs (AMD EPYC, Intel Xeon).", "melt, quench and vibrations of the glass with PET-MAD, 6 runs (100 atoms): 1,459 to 2,030 s each on 4 vCPUs (AMD EPYC, Intel Xeon).", "r²SCAN relaxation of the glass in our DFT code, 6 runs (100 atoms): 178 to 624 s each on 16 vCPUs (AMD EPYC, Intel Xeon).", "levels of the glass in our DFT code, once with HSE06 and twice with dielectric-dependent PBE0, 6 runs (100 atoms): 453 to 827 s each on 16 vCPUs (AMD EPYC, Intel Xeon).", "melt and quench of the film with PET-MAD, 16 runs (122 atoms): 729 to 2,105 s each on 4 vCPUs (AMD EPYC, Intel Xeon).", "relaxation of the sheet on the film with PET-MAD and D3, 16 runs (158 atoms): 280 to 616 s each on 4 vCPUs (AMD EPYC, Intel Xeon).", "r²SCAN+rVV10 relaxation of the stack in our DFT code, 16 runs (158 atoms): 95 to 241 s each on 16 vCPUs (AMD EPYC, Intel Xeon)."]}